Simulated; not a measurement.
{"formula": "KGeON", "space_group": "Pca2_1", "property": "electric field gradients and quadrupole couplings", "method": {"name": "r²SCAN", "program": "dft", "known_error": "In our tests on 74 crystals, 83 quadrupole couplings of various elements lay typically 10% from the measured ones, and within 25% four times in five, though small ones can be far off."}, "notes": ["The gradients are for atoms at rest. Vzz is the tensor's principal value of largest size. A coupling is the size of eQVzz/h, for the isotope's tabulated quadrupole moment Q (Stone, IAEA, INDC(NDS)-0833, 2021).", "The remaining notes are on the crystal's structure and ground state.", "The gap in r²SCAN is typically 20 to 30% too narrow, by our tests."], "caution": "Some of these results are doubtful; see the notes after them.", "values": {"sites": {"K": {"Vzz_1e21_V_per_m2": 1.33, "asymmetry": 0.92, "isotope": "39K", "quadrupole_coupling_size_MHz": 1.95, "highest_NQR_line_MHz": 1.1}, "Ge": {"Vzz_1e21_V_per_m2": -6.0, "asymmetry": 0.4, "isotope": "73Ge", "quadrupole_coupling_size_MHz": 28.5, "highest_NQR_line_MHz": 4.68}, "O": {"Vzz_1e21_V_per_m2": 9.6, "asymmetry": 0.14, "isotope": "17O", "quadrupole_coupling_size_MHz": 5.94, "highest_NQR_line_MHz": 1.78}, "N": {"Vzz_1e21_V_per_m2": -7.28, "asymmetry": 0.07, "Vzz_axis": "at 87° to its shortest bond (to Ge)", "isotope": "14N", "quadrupole_coupling_size_MHz": 3.6, "highest_NQR_line_MHz": 2.76}}}, "structure": {"cell": {"a": 5.744, "b": 8.073, "c": 5.23}, "sites": [["K", "4a", 0.0461, 0.1372, 0], ["Ge", "4a", 0.091, 0.5949, 0.0302], ["O", "4a", 0.0295, 0.8044, 0.9964], ["N", "4a", 0.127, 0.5413, 0.3748]], "relaxed_in": "r²SCAN", "starting_structure": "a calculated one from the Materials Project"}, "ground_state": {"method": "r²SCAN", "program": "dft", "energy_above_hull_meV_per_atom": 0, "magnetic_order": "none"}, "notes_on_the_results": {"notes": ["Among the atoms of N, Vzz lies along 4 different directions.", "By Löwdin's projections, N's p orbital along the axis of Vzz holds 1.73 electrons, and the two across it 1.38 each on average. These counts move charge from anions to cations, so they compare only between sites with like neighbours, and to about 0.03 electron. In our tests such counts followed large changes of a gradient, but not always those of about 10%.", "Where the asymmetry is near 1, Vzz's sign and axis say little."]}, "run_times": {"this_property": ["r²SCAN single point with electric field gradients (16 atoms, 180 k-points): 29 s on 4 vCPUs (AMD EPYC).", "r²SCAN single point (16 atoms, 180 k-points): 33 s on 4 vCPUs (AMD EPYC).", "Together these used 4.1 vCPU-minutes."]}}